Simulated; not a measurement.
{"formula": "TiNiB4", "space_group": "P6/mmm", "property": "electric field gradients and quadrupole couplings", "method": {"name": "r²SCAN", "program": "our DFT code", "known_error": "In our tests on 74 crystals, 83 quadrupole couplings of various elements lay typically 10% from the measured ones, and within 25% four times in five, though small ones can be far off."}, "notes": ["The gradients are for atoms at rest. Vzz is the tensor's principal value of largest size. A coupling is the size of eQVzz/h, for the isotope's tabulated quadrupole moment Q (Stone, IAEA, INDC(NDS)-0833, 2021).", "The gradient at Ni is less sure than the known error says. In our repeats of gradients over 0.3 × 10²¹ V/m² that passed our other checks, our DFT code's and VASP's sizes differed by over a quarter at 17 of 48 sites of Ni and 12 of 44 of Ir, against 4% of all others."], "caution": "Some of these results are doubtful; see the notes after them.", "values": {"sites": {"Ti": {"Vzz_1e21_V_per_m2": 3.04, "asymmetry": 0.0, "isotope": "49Ti", "quadrupole_coupling_size_MHz": 18.1, "highest_NQR_line_MHz": 3.89}, "Ni": {"Vzz_1e21_V_per_m2": 4.21, "asymmetry": 0.0, "isotope": "61Ni", "quadrupole_coupling_size_MHz": 16.5, "highest_NQR_line_MHz": 8.25}, "B": {"Vzz_1e21_V_per_m2": 1.08, "asymmetry": 0.0, "Vzz_axis": "along c", "isotope": "11B", "quadrupole_coupling_size_MHz": 1.06, "highest_NQR_line_MHz": 0.532}}}, "structure": {"cell": {"a": 3.039, "c": 5.961}, "sites": [["Ti", "1a", 0, 0, 0], ["Ni", "1b", 0, 0, 0.5], ["B", "4h", "1/3", "2/3", 0.2596]], "relaxed_in": "r²SCAN", "starting_structure": "a calculated one from the Open Quantum Materials Database"}, "ground_state": {"method": "r²SCAN", "program": "our DFT code", "energy_above_hull_meV_per_atom": 107, "magnetic_order": "none"}, "notes_on_the_results": {"notes": ["By Löwdin's projections, B's p orbital along the axis of Vzz holds 0.85 electrons, and the two across it 0.91 each on average. These counts move charge from anions to cations, so they compare only between sites with like neighbours, and to about 0.03 electron. In our tests an imbalance of under 0.2 electron followed the gradient poorly.", "At Ti and Ni, a coarser mesh of k-points may change the gradient by up to a quarter, or by 0.04 × 10²¹ V/m² where it is small."]}, "run_times": {"this_property": ["Our DFT code, r²SCAN single point with electric field gradients, 2 runs (6 atoms): 10 s (4,851 k-points) and 14 s (10,206 k-points) on 4 vCPUs (AMD EPYC).", "Our DFT code, r²SCAN single point (6 atoms, 2,304 k-points): 5 s on 4 vCPUs (AMD EPYC).", "Together these used 1.9 vCPU-minutes."]}}